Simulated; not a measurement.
{"formula": "KZn2(BO3)Cl2", "space_group": "R32", "property": "point defect", "of": {"defect": "K vacancy"}, "method": {"name": "r²SCAN supercell at one k-point, searched from several starting structures in PBEsol, corrected for its size, and set against HSE06's band edges", "program": "VASP 6.6.1, with our DFT code for the band edges and the permittivity, and pydefect 0.10.1 for the correction", "known_error": "This sort of defect wasn't checked systematically, but donors' levels deeper than 0.1 eV were 0.4 eV from measured ones on average, and anion vacancies' 0.6 eV, and localised holes were up to 0.8 eV too deep; formation energies were 0.5 eV off for Schottky and Frenkel pairs, nearly all in halides, and a like calculation of neutral oxygen vacancies was 0.8 eV off."}, "notes": ["Charges from +1 to −1 were calculated, in a supercell of 54 atoms whose images lie 9.9 Å apart. There, at one mean-value k-point, away from Γ, VASP relaxed eight defect structures with PBEsol, and then, with r²SCAN, the best at each charge that the defect held. A relaxation stops, often at its first step in the second functional, once it is predicted to gain under 4 meV more in the first or 8 meV in the second, and that gain is counted. One that runs out of steps may have up to 50 meV left. The size correction (after Kumagai and Oba) uses a static permittivity of 4.6 to 5.6 by axis.", "The remaining notes are on the crystal's structure and ground state.", "The gap in r²SCAN is typically 20 to 30% too narrow, by our tests."], "caution": "Some of these results are doubtful; see the notes after them.", "values": {"host_band_gap_eV": 5.59, "stable_charges": [1, 0, -1], "transition_levels": [{"charges": "+1/0", "above_valence_band_eV": null, "below_conduction_band_eV": null}, {"charges": "0/-1", "above_valence_band_eV": 1.2, "below_conduction_band_eV": 4.39, "kind": "hole localised at the defect"}], "formation_energy_with_fermi_level_at_valence_band_top_eV": {"+1": 1.88, "0": 2.0, "-1": 3.2}, "formation_energy_with_fermi_level_in_mid_gap_eV": 0.41, "growth_for_these_energies": {"favours_the_defect": "most", "chemical_potentials_from_elements_at_0_K_eV": {"K": -3.54}, "in_equilibrium_with": ["Cl₂ gas at 1000 K and 1 bar", "solid ZnO from the Materials Project", "solid Zn₄B₆O₁₃ from the Materials Project", "solid ZnCl₂ from the Materials Project"]}, "opposite_growth": {"chemical_potentials_from_elements_at_0_K_eV": {"K": -2.14}, "in_equilibrium_with": ["elemental Zn", "solid ZnO from the Materials Project", "solid Zn₄B₆O₁₃ from the Materials Project", "solid KCl from the Materials Project"], "adds_to_formation_energy_eV": 1.4}, "unpaired_electrons": {"+1": 0, "0": 1, "-1": 0}, "capture_of_a_carrier": {"charge_before": 0, "captures": "electron", "zero_phonon_line_eV": 4.39, "relaxation_energy_eV": 1.59, "mean_phonon_energy_meV": 53, "huang_rhys_factor": null, "classical_barrier_to_nonradiative_capture_eV": 1.24, "emission_peak_if_radiative_eV": 2.8, "emission_width_at_300_K_eV": 0.78}}, "structure": {"cell": {"a": 4.948, "c": 26.383}, "sites": [["K", "3a", 0, 0, 0], ["Zn", "6c", 0, 0, 0.1944], ["B", "3b", 0, 0, 0.5], ["O", "9e", 0.2774, 0, 0.5], ["Cl", "6c", 0, 0, 0.2798]], "relaxed_in": "r²SCAN", "starting_structure": "a calculated one from the Materials Project"}, "ground_state": {"method": "r²SCAN", "program": "our DFT code", "energy_above_hull_meV_per_atom": 0, "magnetic_order": "none"}, "notes_on_the_results": {"notes": ["Aligned by the mean electrostatic potential, HSE06's valence-band top lies 0.91 eV below r²SCAN's, and its conduction-band bottom 0.34 eV above r²SCAN's, whose gap is 4.34 eV with the supercell's settings. Unless it is said below, a deep level stays put while those edges move, so its depth changes by that edge's shift.", "The level (+1/0) isn't settled, since if the localised hole comes out too deep, it comes out too near the valence band. The crossing (+1/−1) doesn't depend on that, and lies 0.66 eV above the valence-band top. At the level (0/−1) the hole is localised on and around one Cl (one with 2 K and 1 Zn neighbours). Its energy is taken from the orbital that it empties, in the distorted cell with that orbital filled, since r²SCAN would spread it out, and moves with the valence-band top from r²SCAN to HSE06.", "At a charge of −1, its 6 nearest Cl (at first 3.19 Å away) move about 0.2 Å outwards. At a charge of +1, one Cl atom nearby moves 1.2 Å towards the site, and then has 1 Cl at 1.99 Å, while one other Cl atom moves 1.1 Å towards the site. At a charge of 0 the defect has the localised hole. 58% of its orbital is on one Cl, with 30% on one O nearby. The Cl's bond to Zn, of 2.23 Å, lengthens by 0.09 Å, and its 2 bonds to K, of 3.10 Å, lengthen by between 0.19 and 0.53 Å. The Cl moves 0.78 Å relative to those neighbours. Of the atoms that hold it, one Cl and one O close from 3.47 to 2.60 Å.", "At a charge of 0 the defect can capture an electron from the conduction-band bottom, which frees 4.39 eV. The atoms then move, by 8.2 amu^½ Å in mass-weighted distance, and give 1.59 eV to phonons, so the emission peaks at 2.80 eV. Of that relaxation, 0.40 eV is the correction for the cell's size, mostly for the ions' polarisation beyond it. The motion and its forces are only those within the cell. By the forces that set off that motion, the phonons' mean energy is 53 meV, and so the Huang–Rhys factor is 30. That makes the band 0.68 eV wide at half its height in the cold, and 0.78 eV at 300 K. The two states' parabolas cross 1.2 eV up, which is the classical barrier to capture without light. Any error in HSE06's gap passes into these energies. Stiff modes rule the phonons' mean energy, and far softer ones the atoms' motion, so that Huang–Rhys factor can't be trusted. In our tests in GaN, this method's emission peaks were 0.15 to 0.9 eV too low.", "By this method a hole also traps itself in the perfect crystal, by 0.42 eV, so no more than the rest of its depth binds it to the defect.", "These numbers aren't settled, and are only for information. Counted from the valence-band top, the runs put the level (+1/0) at 0.12 eV.", "Cl₂ and O₂ are taken as no richer than at 1000 K and 1 bar, and all else is at 0 K. With the Fermi level less than 2.39 eV below the conduction-band bottom its energy is below zero, so it would form until it had pushed the Fermi level back.", "Only the nearest neighbours are listed, so longer bonds may be left out. HSE06 often makes so wide a gap too narrow, by a few tenths of an eV or, in the widest, by over 2 eV, so levels may lie further from one edge or both than is given, and one just inside the true gap may be missed. The edges' error also passes into the formation energies of charged states, and of those with a shallow or localised carrier."]}, "run_times": {"this_property": ["Our DFT code, r²SCAN single point (9 atoms, 50 k-points): 5 s on 4 vCPUs (AMD EPYC).", "Our DFT code, HSE06 single point with band energies (9 atoms, 32 k-points, bands at 1 k-point): 23 s on 16 vCPUs (AMD EPYC).", "Our DFT code, r²SCAN single point with band energies (9 atoms, 108 k-points, bands at 4 k-points): 5 s on 4 vCPUs (AMD EPYC).", "Our DFT code, r²SCAN DFPT Γ-point phonons, permittivity and Born charges with their ground state (9 atoms, 50 k-points, further k-points of its own for the field's response): 16 s on 16 vCPUs (AMD EPYC).", "pydefect, finite-size charge corrections, 18 runs: 2 to 5 s each on 4 vCPUs, summing to 55 s.", "Its runs, timed or not, include those on the perfect crystal, and any on an element, but not those behind its hull of competing phases."]}}